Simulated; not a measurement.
{"formula": "BaAl2O4", "space_group": "P6_322", "property": "Pockels effect", "method": {"name": "r²SCAN perturbation theory for χ⁽²⁾, the Raman tensors, the Born charges and the vibrations at Γ, in a clamped cell at 0 K and at low optical frequency", "program": "The DFT code, with our own scripts for combining those by Veithen, Gonze and Ghosez's formula", "known_error": "The error of these figures isn't known, since our tests against measurement counted no such run."}, "notes": ["The remaining notes are on the crystal's structure and ground state.", "The gap in r²SCAN is typically 20 to 30% too narrow, by our tests."], "caution": "Some of these results are doubtful; see the notes after them.", "values": {"largest_r_pm_per_V": null, "largest_n3r_pm_per_V": null, "largest_n3r_over_the_permittivity_along_the_field_pm_per_V": null}, "structure": {"cell": {"a": 5.203, "c": 8.894}, "sites": [["Ba", "2b", 0, 0, 0.25], ["Al", "4f", "1/3", "2/3", 0.0541], ["O", "2c", "1/3", "2/3", 0.25], ["O", "6g", 0.6463, 0, 0]], "relaxed_in": "r²SCAN", "starting_structure": "a calculated one from the Materials Project"}, "ground_state": {"method": "r²SCAN", "program": "dft", "energy_above_hull_meV_per_atom": 0, "magnetic_order": "none"}, "notes_on_the_results": {"notes": ["This run failed a check, so its figures are only in these notes, as calculated, and aren't given as values. The polar vibrations' springs are so weak, above all that of the one at 63 cm⁻¹, that an error of 0.06 eV/Å² in the force constants could change the result by more than a quarter. That vibration's kinetic energy is 91% O.", "The electrons' response keeps r²SCAN's own gap, which is about 4.5 eV on its k-mesh, though a mesh can miss the band edges. The cell is clamped, as above its acoustic resonances, so the part that a piezoelectric strain adds is left out.", "r in pm/V, with its electrons' and its ions' parts in brackets, and x along a and z along c: r₄₁ = +2.33 (0.00, +2.33), and symmetry gives the rest.", "The largest coefficient for any polarisation of the light and direction of the field is 2.33 pm/V, for light polarised at θ = 45° from z, at any φ, and a field at θ = 90° and at the light's φ plus 90°. The clamped permittivity along that field is 12.9.", "Of that coefficient, taken as positive, the electrons give 0.00 pm/V and the ions +2.33. The ions' largest parts come from the vibrations at 63 cm⁻¹ (+3.26 pm/V, with its kinetic energy 91% on O) and 130 cm⁻¹ (−0.81 pm/V, with 42% on O, 39% on Ba and 19% on Al). An error of 0.06 eV/Å² in the force constants could change the largest r by up to about 0.82 pm/V.", "The electrons' refractive index n at low frequency is 1.687 for light polarised across c and 1.697 along it. A field E changes the refractive index n by −n³rE/2.", "The product n³r reaches 11.3 pm/V, for about the same light and field as r.", "The ratio of n³r to the clamped permittivity along the field reaches 0.87 pm/V, for about the same light and field as r."]}, "run_times": {"this_property": ["r²SCAN DFPT Raman tensors and χ⁽²⁾ with their ground state (14 atoms, 18 k-points, 144-point k-mesh for the field's response in a reduced basis): 7.4 min on 16 vCPUs (AMD EPYC).", "r²SCAN DFPT Γ-point phonons, permittivity and Born charges with their ground state (14 atoms, 75 k-points): 64 s on 16 vCPUs (AMD EPYC).", "Together these used 2.3 vCPU-hours."]}}